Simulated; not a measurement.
{"formula": "NaCeCl4", "space_group": "P-1", "property": "band gap", "method": {"name": "HSE06, without phonons or spin–orbit coupling", "program": "dft", "known_error": "We have no test on such magnets, and in our tests on 44 magnetic insulators of 3d metals HSE06 missed the measured gap by 0.7 eV on average."}, "notes": ["Coordinates of k are in the reciprocal axes of the conventional cell.", "The remaining notes are on the crystal's structure and ground state.", "r²SCAN+U can choose the wrong magnetic order, or give one to a crystal that really has none."], "caution": "The crystal's structure or ground state is in some doubt; see the notes after the results.", "values": {"band_gap_eV": 4.59, "gap_type": "direct", "valence_top_at": "zone-boundary point k = (0.5, 0, 0)", "conduction_bottom_at": "zone-boundary point k = (0.5, 0, 0)", "least_direct_gap_eV": 4.59, "sizes_of_the_largest_moments_within_atomic_spheres_μB": {"Ce": 0.97}}, "structure": {"cell": {"a": 6.797, "b": 6.918, "c": 7.056, "alpha": 89.84, "beta": 88.45, "gamma": 80.22}, "sites": [["Na", "2i", 0.2248, 0.1867, 0.04], ["Ce", "2i", 0.2146, 0.702, 0.4446], ["Cl", "2i", 0.056, 0.4937, 0.7519], ["Cl", "2i", 0.0755, 0.9928, 0.7259], ["Cl", "2i", 0.4084, 0.7976, 0.1297], ["Cl", "2i", 0.4213, 0.3087, 0.375]], "relaxed_in": "r²SCAN+U (U = 1 eV on Ce)", "starting_structure": "a guess, made by putting other elements into another crystal's structure, and relaxing or resizing it with learned potentials"}, "ground_state": {"method": "r²SCAN+U", "program": "dft", "energy_above_hull_meV_per_atom": 26, "band_gap_eV": 1.96, "magnetic_order": "ferromagnetic", "kind_of_order_is_decided_in_this_method": false}, "notes_on_the_results": {"notes": ["Both edges belong to the majority spin.", "The valence bands are as high at Γ, to within 0.01 eV.", "The remaining notes are on the crystal's structure and ground state.", "Learned potentials relaxed some other structures of this formula and put them higher, and DFT didn't calculate them, so one may still be lower.", "The magnetic order is undecided, since the lowest states are too close to rank with confidence.", "The gap depends on the order: in r²SCAN+U and on the same k-points, another state, with opposed spins and no net moment, has a gap that is 0.11 eV wider."]}, "run_times": {"this_property": ["HSE06 single point with band energies (12 atoms, 3×3×3 k-mesh, bands at 7 k-points, spin-polarised): 5.6 min on 16 vCPUs (Intel Xeon)."]}}